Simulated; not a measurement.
{"formula": "YScMg4", "space_group": "F-43m", "property": "Bader charges", "method": {"name": "r²SCAN, with Bader's analysis of the density", "program": "our DFT code", "known_error": "In our tests on over 100 crystals, our DFT code's and VASP's mean charges of an element differed by 0.01 e in the median, and by about 0.3 e at most, in perchlorates, where our DFT code's match a calculation with all the electrons."}, "notes": ["A Bader charge is not an oxidation state: in a salt it's usually smaller, and in an alloy it also counts how the atoms share the space.", "Our own script averages the atoms' charges, and gives any maximum of the density on a bond between two like atoms of a non-metal or metalloid to those atoms.", "Electrons between the atoms, as in an electride, count as an atom's unless the density has a maximum there."], "caution": "Some of these results are doubtful; see the notes after them.", "structure": {"cell": {"a": 8.406}, "sites": [["Y", "4a", 0, 0, 0], ["Sc", "4c", 0.25, 0.25, 0.25], ["Mg", "16e", 0.6248, 0.6248, 0.6248]], "relaxed_in": "r²SCAN", "starting_structure": "a calculated one from the Alexandria database"}, "values": {"mean_charges_e": {"Y": 1.16, "Sc": 1.03, "Mg": null}, "mean_basin_volumes_Å3": {"Y": 23.0, "Sc": 19.6, "Mg": 19.2}, "electrons_outside_the_atoms_per_formula_unit": null}, "ground_state": {"method": "r²SCAN", "program": "our DFT code", "energy_above_hull_meV_per_atom": 29, "magnetic_order": "ferromagnetic", "kind_of_order_is_decided_in_this_method": false}, "notes_on_the_results": {"notes": ["The density has maxima away from the nuclei, whose 3.10 electrons per formula unit belong to no atom.", "Some are so faint that a small change of the density could remove them. Mg has +0.23 e with them and about −0.55 without, so its charge is not settled.", "The basins leave out 20% of the cell, where the density is under 0.001 electrons per bohr³ or belongs to no atom.", "The remaining notes are on the crystal's structure and ground state.", "The magnetic order is undecided, since the lowest states are too close to rank with confidence. DFT often gives a metal weak moments that the real one lacks, so this one's may not be real."]}, "run_times": {"this_property": ["Our DFT code, r²SCAN single point with Bader charges (6 atoms, 864 k-points, spin-polarised): 55 s on 4 vCPUs (AMD EPYC)."]}}